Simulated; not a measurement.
{"formula": "Ti3Rh2Zn3", "space_group": "P-62m", "property": "electric field gradients and quadrupole couplings", "method": {"name": "r²SCAN", "program": "dft", "known_error": "In our tests on 74 crystals, 83 quadrupole couplings of various elements lay typically 10% from the measured ones, and within 25% four times in five, though small ones can be far off."}, "notes": ["The gradients are for atoms at rest. Vzz is the tensor's principal value of largest size. A coupling is the size of eQVzz/h, for the isotope's tabulated quadrupole moment Q (Stone, IAEA, INDC(NDS)-0833, 2021)."], "caution": "Some of these results are doubtful; see the notes after them.", "structure": {"cell": {"a": 6.911, "c": 2.98}, "sites": [["Ti", "3f", 0.4165, 0, 0], ["Rh", "2d", "1/3", "2/3", 0.5], ["Zn", "3g", 0.7766, 0, 0.5]], "relaxed_in": "r²SCAN", "starting_structure": "a calculated one from the Alexandria database"}, "values": {"sites": {"Ti": {"Vzz_1e21_V_per_m2": 3.9, "asymmetry": 0.84, "isotope": "49Ti", "quadrupole_coupling_size_MHz": 23.3, "highest_NQR_line_MHz": 4.61}, "Rh": {"Vzz_1e21_V_per_m2": 5.0, "asymmetry": 0.0}, "Zn": {"Vzz_1e21_V_per_m2": -4.78, "asymmetry": 0.73, "Vzz_axis": "at right angles to c", "isotope": "67Zn", "quadrupole_coupling_size_MHz": 14.1, "highest_NQR_line_MHz": 3.9}}}, "ground_state": {"method": "r²SCAN", "program": "dft", "energy_above_hull_meV_per_atom": 80, "magnetic_order": "none"}, "notes_on_the_results": {"notes": ["At Ti and Rh, a coarser mesh of k-points may change the gradient by up to a quarter, or by 0.04 × 10²¹ V/m² where it is small.", "Where the asymmetry is near 1, Vzz's sign and axis say little."]}, "run_times": {"this_property": ["r²SCAN single point with electric field gradients (8 atoms, 3,888 k-points): 25 s on 16 vCPUs (AMD EPYC).", "r²SCAN single point with electric field gradients (8 atoms, 1,701 k-points): 40 s on 4 vCPUs (AMD EPYC).", "Together these used 9.3 vCPU-minutes."]}}